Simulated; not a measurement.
{"formula": "LaMnPdSi2", "space_group": "I-4m2", "property": "plasma frequency and Fermi velocity", "method": {"name": "r²SCAN", "program": "The DFT code and BoltzTraP2 26.3.1", "known_error": "In our tests on 28 metals, its plasma frequencies missed the measured ones by 13% in the median and were mostly too high, most of all in the magnets Fe and FeSn, at 1.7 and 2.6 times the measured."}, "notes": ["BoltzTraP2 interpolated the bands from 210 irreducible k-points. The sums over the Fermi surface are at 300 K, without spin–orbit coupling. The plasma frequency is Drude's, unscreened. All electrons are taken to have one mean free path λ, which isn't calculated. Correlations that make electrons heavier are left out.", "These are the figures of the magnetic order that is given, and can change much with that order.", "The remaining notes are on the crystal's structure and ground state.", "r²SCAN can give a metal moments that are too large, or that the real one lacks, and can choose the wrong order."], "values": {"plasma_frequency_eV": 3.82, "rms_fermi_velocity_1e5_m_per_s": 5.88, "resistivity_times_mean_free_path_1e-16_ohm_m2": 21.6, "lowest_plasma_frequency_eV": 3.53, "highest_plasma_frequency_eV": 4.34, "resistivity_times_mean_free_path_along_best_axis_1e-16_ohm_m2": 17.2, "resistivity_times_mean_free_path_along_worst_axis_1e-16_ohm_m2": 24.7, "spin_polarisation_of_current_percent": 76}, "structure": {"cell": {"a": 4.226, "c": 10.333}, "sites": [["La", "2a", 0, 0, 0], ["Mn", "2c", 0, 0.5, 0.25], ["Pd", "2d", 0, 0.5, 0.75], ["Si", "4e", 0, 0, 0.382]], "relaxed_in": "r²SCAN", "starting_structure": "a calculated one from the Open Quantum Materials Database"}, "ground_state": {"method": "r²SCAN", "program": "dft", "energy_above_hull_meV_per_atom": 0, "magnetic_order": "ferromagnetic"}, "notes_on_the_results": {"notes": ["The plasma frequency is 3.53 eV in the ab plane and 4.34 along c, with a root mean square of 3.82.", "The resistivity times λ is 24.7 × 10⁻¹⁶ Ω m² in the ab plane and 17.2 along c, with a harmonic mean of 21.6.", "The mean plasma frequency is 3.59 eV for the majority spin and 1.32 eV for the minority spin, which add in squares. In these sums the two spins have 0.18 and 0.12 states per eV and atom, with root-mean-square velocities of 7.06 and 3.25 × 10⁵ m/s. With one relaxation time, the current's spin polarisation is 76%, in favour of the majority spin."]}, "run_times": {"this_property": ["r²SCAN single point with band energies, 3 runs (5 atoms, 12×12×12 k-mesh, spin-polarised): from 14 s (bands at 210 k-points) to 21 s (bands at 320 k-points) on 16 vCPUs (AMD EPYC), summing to 51 s.", "BoltzTraP2, band interpolation and Boltzmann transport, 2 runs (5 atoms, 6 bands): 10 s (89 irreducible k-points) and 10 s (210 irreducible k-points) on 4 vCPUs (AMD EPYC).", "Together these used 15 vCPU-minutes."]}}